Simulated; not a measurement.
{"formula": "La3BeTiS7", "space_group": "P6_3", "property": "refractive index and optical absorption", "method": {"name": "r²SCAN by independent particles, moved to HSE06's gap, without excitons, local fields, phonons or spin–orbit coupling", "program": "dft", "known_error": "We have no test on magnets, and in our tests on 54 other crystals with direct gaps over 1.2 eV, it missed the refractive index measured below the gap by 3% on average."}, "notes": ["HSE06 can hold up moments and open a false gap in a compound that is really a metal, as many with one d electron or a mixed valence are.", "The onsets share the error of HSE06's gap. In our tests on 44 magnetic insulators of 3d metals, HSE06 missed the measured gap, mostly an edge of absorption, by 0.7 eV on average, and was usually too wide.", "The remaining notes are on the crystal's structure and ground state.", "r²SCAN can choose the wrong magnetic order, or give one to a crystal that really has none."], "caution": "Some of these results are doubtful; see the notes after them.", "structure": {"cell": {"a": 10.312, "c": 5.852}, "sites": [["La", "6c", 0.1368, 0.3916, 0], ["Be", "2b", "1/3", "2/3", 0.4119], ["Ti", "2a", 0, 0, 0.2741], ["S", "2b", "1/3", "2/3", 0.7673], ["S", "6c", 0.0771, 0.2232, 0.527], ["S", "6c", 0.115, 0.597, 0.2834]], "relaxed_in": "r²SCAN", "starting_structure": "a calculated one from the Materials Project"}, "values": {"refractive_index_at_long_wavelengths": 2.65, "electronic_permittivity": 7.08, "refractive_index_at_589_nm": 2.16, "refractive_index_at_589_nm_by_polarisation": {"across c": 2.61, "along c": 1.25}, "birefringence_at_long_wavelengths": 0.489, "birefringence_at_589_nm": 1.367, "abbe_number": null, "onset_of_direct_absorption_at_1_per_μm_eV": 1.65, "onset_above_band_gap_eV": 0.01, "onset_of_direct_absorption_at_10_per_μm_eV": 1.67, "direct_absorption_at_589_nm_per_μm": 4.1, "efficiency_of_an_ideal_solar_cell_0.5_μm_thick_by_direct_absorption_percent": 27.7}, "ground_state": {"method": "r²SCAN", "program": "dft", "energy_above_hull_meV_per_atom": 33, "magnetic_order": "antiferromagnetic", "kind_of_order_is_decided_in_this_method": false}, "notes_on_the_results": {"notes": ["Every transition is moved up by 1.32 eV, which makes the least direct gap 1.65 eV, as in HSE06. That is also its band gap, to within 0.02 eV.", "The transition across r²SCAN's least direct gap is forbidden or nearly so: its Kane energy 2|p|²/m is under 0.01 eV. The first transition at that point whose mean Kane energy is 1 eV or more lies 0.87 eV higher. But absorption is strong just above that gap, so the transition across the least direct gap doesn't describe the edge.", "The polarisations' onsets lie close together: their spread, from where one reaches 1 per μm to where all do, is 0.02 eV.", "Up to 9 eV, the mean ε₂, smoothed, has peaks of 6.8 at 1.7 eV, 2.0 at 2.6 eV, 8.5 at 5.6 eV and 8.5 at 8.0 eV.", "Light of 589 nm lies above the direct gap, so the index there is the real part of a complex one, which we haven't tested and which can change fast with the wavelength. The mean index rises by 0.4293 from 656 to 486 nm, for an Abbe number of 2.7, which doesn't count, since the crystal absorbs at or near those wavelengths.", "The mean indices, the absorption, its onsets and the efficiency are from n and k averaged over the three principal polarisations, whose permittivities are the eigenvalues of the complex tensor. The electronic permittivity is the mean of those eigenvalues in the static limit, and so needn't be the mean index squared. At 589 nm the three polarisations have indices of 1.25, 2.60 and 2.62, and coefficients 4πk/λ of 11, 0.50 and 0.53 per μm. Where the polarisations differ much, a real film or powder can be far from their mean, depending on its grains' size and orientation.", "Sunlight (AM1.5G) offers 24.4 mA/cm² above the band gap of 1.64 eV, of which a film 500 nm thick on a mirror, with no reflection at its front, absorbs 22.4. With only the radiative loss of a perfect absorber with that gap, a film's efficiency would be 27.7%. That is as uncertain as the absorption near the edge.", "The shift exceeds the gap that it corrects, so the strength of the absorption near the edge is uncertain. Where that absorption is strong, the index is uncertain too, even at long wavelengths. In a magnet one shift for all transitions is crude, and those within an ion's own shell, which colour many such crystals, are missing. Its magnetic order, with its orbitals, has less symmetry than the given structure, and so adds to any difference between polarisations. Domains, or warmth, would average that part out. r²SCAN misplaces the f levels of La, so the transitions from or to them are unreliable.", "The order of its spins splits polarisations that the given structure makes alike, so the spread of the onsets is unsure, and the birefringence may owe something to that order.", "The remaining notes are on the crystal's structure and ground state.", "The magnetic order is undecided, since the states that were compared may fill their orbitals differently.", "In its magnetic order, a distortion shifts atoms by up to 0.01 Å, which is averaged out in the structure that is given.", "Calculated moments can open a gap as narrow as this crystal's in one that is really a metal, as r²SCAN's do in TaSe₂, though a real gap may also be wider."]}, "run_times": {"this_property": ["HSE06 single point with band energies (48 atoms, 6 k-points, bands at 6 k-points, spin-polarised): 3.6 min on 32 vCPUs (AMD EPYC).", "r²SCAN single point with independent-particle optics (48 atoms, 48 k-points, 364 empty bands, spin-polarised): 3.1 h on 32 vCPUs (AMD EPYC).", "r²SCAN single point with independent-particle optics (48 atoms, 48 k-points, 1 k-point for the optics, 222 empty bands, spin-polarised): 14 min on 16 vCPUs (AMD EPYC).", "Together these used 105 vCPU-hours."]}}